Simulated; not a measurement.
{"formula": "VAu8Al2", "space_group": "Cm", "property": "magnetic ground state among collinear orders", "method": {"name": "r²SCAN", "program": "dft", "known_error": "On metals of V to Ni other than oxides and halides in our tests, it told rightly whether a magnet has a net moment or is an antiferromagnet in 82 of 96, made strong magnets' net moments 14% too large on average, and gave moments to 13 of 22 that have no magnetic order. Its competing phases and elements may have used any of our builds. Put on one zero, their energies agreed within 0.13 meV per atom in nine of ten, but about one magnetic run in fifty ended in another state."}, "notes": ["The moments are spins alone, and a site's is that within a sphere whose radius is about 0.4 of its atom's shortest bond.", "The values with spin–orbit coupling rest on a further run, with no atom moved and the spins started along c. All the others leave it out.", "Plain r²SCAN's moments in the antiferromagnetic metals that we tested were about right where the measured ones are large, but 1 to 2 μB too high where those are about 2 μB or less. Plain r²SCAN also gives moments, small or large, to many metals that have no magnetic order."], "caution": "Some of these results are doubtful; see the notes after them.", "values": {"magnetic_order": "antiferromagnetic", "kind_of_order_is_decided_in_this_method": true, "net_moment_μB_per_formula_unit": 0.0, "site_moments_μB": {"V": [2.43, -2.43]}, "with_spin_orbit": {"sizes_of_spin_moments_μB": {"V": 2.4}}, "without_it_on_the_same_k_points": {"sizes_of_spin_moments_μB": {"V": 2.43}}, "list_of_orders": [{"order": "spins opposed in all of the V–V pairs at 4.75 Å, all at 6.23 Å and all at 7.49 Å", "energy_meV_per_magnetic_atom": -15.0}, {"order": "the ground state's order (spins opposed in all of the V–V pairs at 4.75 Å, all at 6.23 Å and none at 7.49 Å)", "energy_meV_per_magnetic_atom": -14.4}, {"order": "spins opposed in none of the V–V pairs at 4.75 Å, none at 6.23 Å and all at 7.49 Å", "energy_meV_per_magnetic_atom": -6.8}, {"order": "parallel spins", "energy_meV_per_magnetic_atom": 0}]}, "structure": {"cell": {"a": 7.514, "b": 12.898, "c": 4.737, "beta": 123.59}, "sites": [["V", "2a", 0, 0, 0], ["Au", "2a", 0.332, 0, 0.7037], ["Au", "2a", 0.5809, 0, 0.4243], ["Au", "4b", 0.2524, 0.3077, 0.7796], ["Au", "4b", 0.2738, 0.1739, 0.2833], ["Au", "4b", 0.4584, 0.3858, 0.4685], ["Al", "4b", 0.0367, 0.3405, 0.0586]], "relaxed_in": "r²SCAN", "starting_structure": "a calculated one from the Alexandria database"}, "ground_state": {"method": "r²SCAN", "program": "dft", "energy_above_hull_meV_per_atom": 73}, "notes_on_the_results": {"notes": ["By their coarse meshes of k-points, the list's energies can be several meV off.", "Spins are opposed in all of the V–V pairs at 4.74 Å and in all at 6.29 Å. The spins form alternating (001) layers, 3.9 Å apart.", "This is the lowest state found from seven collinear starts. The list's distances and energies, per V, are from rougher runs with fewer k-points, on the structure to which parallel spins first relaxed. With the two compared states relaxed and with the full k-points, this state lies 14.0 meV per V below parallel spins. The order that is lowest in the list has no final run to set against this one, so the pattern of the opposed spins is in doubt. The list leaves out further states, from +9.0 up."]}}